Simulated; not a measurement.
{"formula": "Tl3TaS4", "space_group": "I-43m", "property": "an insulator's gap by GW with its levels iterated, and r²SCAN's screening held", "method": {"name": "evGW₀, starting from the crystal as relaxed in r²SCAN+rVV10", "program": "VASP 6.6.1; our DFT code", "as_run": ["evGW₀, by VASP on top of our DFT code's G₀W₀, on the structure that r²SCAN+rVV10 relaxed in our DFT code, without spin–orbit coupling or phonons. The levels in G are iterated, while the orbitals and the screening stay r²SCAN's."], "by_quantity": ["band gap, least direct gap: evGW₀"], "in_general": "The quasiparticle levels are put back into the Green's function until they reproduce themselves, while the orbitals and the screening stay r²SCAN's. That suits s and p semiconductors, and fails where r²SCAN's bands are poor. Spin–orbit coupling and phonons are left out. On nine simple solids it missed measured gaps, with phonons' effect removed, by 0.1 eV on average and 0.4 at worst. Our DFT code calculates the first step and VASP the further cycles. Our own scripts extrapolate the first step in plane waves and k-points, add the cycles' change, and interpolate onto denser bands."}, "notes": ["evGW₀, by VASP on top of our DFT code's G₀W₀, on the structure that r²SCAN+rVV10 relaxed in our DFT code, without spin–orbit coupling or phonons. The levels in G are iterated, while the orbitals and the screening stay r²SCAN's."], "values": {"band_gap_by_evGW₀_in_eV": 3.76, "least_direct_gap_by_evGW₀_in_eV": 3.8}, "structure": {"cell": {"a": 7.652}, "sites": [["Tl", "6b", 0, 0.5, 0.5], ["Ta", "2a", 0, 0, 0], ["S", "8c", 0.1718, 0.1718, 0.1718]], "relaxed_in": "r²SCAN+rVV10", "starting_structure": "a measured one from the Crystallography Open Database"}, "notes_on_the_results": {"notes": ["Band gap by evGW₀: 3.76 eV, indirect, from N to H. The least direct gap is 3.80 eV, at N. Other k-points, in another valley or along a flat band, lie so near an edge in energy that whether the gap is direct is too close to tell. Taken at face value, the conduction band is 0.04 eV higher at N than at H.", "Between the two edge states r²SCAN gives a gap of 2.85 eV, one step of GW from it gives 3.65 and evGW₀ gives 3.76.", "One step keeps only the share Z of the correction, 0.76 at the top and 0.80 at the bottom, and iterating the levels restores part of the rest.", "Convergence: the first step is our DFT code's, extrapolated in its k-mesh and basis, with a remainder that is fitted to higher cutoffs in small cells. What the cycles add to it is VASP's, on 8 k-points with the screening cut off at 100 eV. The numerical error is about ±0.08 eV, its largest part from the first step's extrapolations.", "Spin–orbit coupling narrows r²SCAN's gap by 0.57 eV, which isn't included."], "on_the_method": {"caveats": ["The numerical error is about ±0.08 eV, its largest part from the first step's extrapolations."], "uncertainty_of_the_calculation": {"band gap": "0.08 eV"}}}, "run_times": {"this_calculation": ["Our DFT code, G₀W₀@r²SCAN quasiparticle energies with their ground state, 6 runs (8 atoms): from 7 s (2 k-points, 547 bands, 100 eV screening cutoff) to 47 s (2 k-points, 2,190 bands, 260 eV screening cutoff) on 4 vCPUs (AMD EPYC), summing to 2.5 min.", "Our DFT code, r²SCAN+rVV10 single point with band energies (8 atoms, 4×4×4 k-mesh, bands at 3 k-points): 6 s on 4 vCPUs (AMD EPYC).", "Our DFT code, r²SCAN single point, 2 runs (8 atoms): 9 s (6×6×6 k-mesh) and 11 s (4×4×4 k-mesh) on 4 vCPUs.", "Our DFT code, r²SCAN single point with band energies, 4 runs (8 atoms, 4×4×4 k-mesh): from 6 s (bands at 32 k-points) to 16 s (bands at 25 k-points) on 4 vCPUs, summing to 39 s.", "Our DFT code, r²SCAN+SOC single point with band energies (8 atoms, 4×4×4 k-mesh, with a search for the band edges over many further k-points): 11 s on 16 vCPUs (Intel Xeon)."]}}